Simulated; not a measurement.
{"formula": "Na2TlAgCl6", "space_group": "R3", "property": "spin–orbit splittings at the band edges", "method": {"name": "r²SCAN with spin–orbit coupling", "program": "dft", "known_error": "In our tests on 11 semiconductors with no atom heavier than tellurium, r²SCAN's split-off energies were typically 5% under the measured ones (in Carrier and Wei, arXiv:cond-mat/0403409), while its gaps are usually too narrow, and its spin splittings have had only one test against measurement (Sakano et al., arXiv:1205.3005)."}, "notes": ["The bands, and so the gap, were made self-consistent with spin–orbit coupling, with no atom moved.", "Coordinates of k are in the reciprocal axes of the conventional cell.", "The remaining notes are on the crystal's structure and ground state.", "r²SCAN+rVV10 puts Cu's and Ag's filled d levels too high, so such a compound's gap is typically 1 to 2 eV too narrow, and can close."], "caution": "Some of these results are doubtful; see the notes after them.", "structure": {"cell": {"a": 6.831, "c": 18.25}, "sites": [["Na", "3a", 0, 0, 0], ["Na", "3a", 0, 0, 0.4936], ["Tl", "3a", 0, 0, 0.6922], ["Ag", "3a", 0, 0, 0.1994], ["Cl", "9b", 0.0372, 0.6791, 0.268], ["Cl", "9b", 0.0394, 0.3399, 0.7678]], "relaxed_in": "r²SCAN+rVV10", "starting_structure": "a calculated one from the Alexandria database"}, "values": {"r²SCAN_gap_without_the_coupling_eV": 1.17, "r²SCAN_gap_with_the_coupling_eV": 1.15, "valence_top_at": "near k = (0, 0, 0.13)", "conduction_bottom_at": "Γ", "valence_spin_splitting_meV": 19, "valence_spin_splitting_coefficient_α_eV_Å": 0.26, "conduction_spin_splitting_meV": 0, "conduction_spin_splitting_coefficient_α_eV_Å": "under 0.05"}, "ground_state": {"method": "r²SCAN+rVV10", "program": "dft", "energy_above_hull_meV_per_atom": 0, "magnetic_order": "none"}, "notes_on_the_results": {"notes": ["r²SCAN's gap with the coupling, 1.15 eV, is well under HSE06's with spin–orbit coupling, 1.97, which can make the spin splittings many times too large.", "Without the coupling, neither edge is a threefold level that lies clear of the other bands, so no split-off energy is given.", "Spins at the valence edge: the band's two branches lie 19 meV apart. The edge lies 0.043 Å⁻¹ from Γ, where time reversal makes them meet, and 5.9 meV higher than the band there. Near Γ they part by 2αk, with a linear coefficient α of 0.26 eV Å along [0 0 1] and next to nothing across it. The spins keep mostly to one axis, along [0 0 1]. Their component along it makes up 100% of their squared length, with each direction of k weighted by its splitting squared. Rashba's pattern makes up 0% of the spins' squared length, with the same weights.", "Spins at the conduction edge: the band's two branches lie within 1 meV of each other. Near Γ they have no splitting that is linear in k, or one with a coefficient under 0.05 eV Å. The fit gives about 0.009, which is too small to be resolved here."]}, "run_times": {"this_property": ["r²SCAN single point, 2 runs (10 atoms): 5 s (50 k-points) and 10 s (196 k-points) on 4 vCPUs (AMD EPYC).", "r²SCAN single point with band energies, 3 runs (10 atoms, 50 k-points): from 10 s (bands at 40 k-points) to 13 s (bands at 7 k-points) on 4 vCPUs (AMD EPYC), summing to 34 s.", "r²SCAN+SOC single point with band energies (10 atoms, 50 k-points, with a search for the band edges over many further k-points): 18 s on 16 vCPUs (AMD EPYC).", "Together these used 8.1 vCPU-minutes."]}}